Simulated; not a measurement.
{"formula": "SrCa2Bi2", "space_group": "P-3m1", "property": "orbital make-up of the electronic states", "method": {"name": "r²SCAN+rVV10, with Löwdin's projections of the states", "program": "our DFT code", "known_error": "In our tests on 61 crystals, our DFT code and VASP agreed within 0.05 eV on a centre and 1 point on a share nine times in ten, but another choice of orbitals often changes a share by 10 to 60% of itself, and typically moves a centre by 0.1 eV, or by 0.3 for an early metal's d and 0.7 for a metal's p."}, "notes": ["Our DFT code projects the states on free atoms' orbitals, made orthogonal by Löwdin's method, and our own script averages over energy, so counts and shares are approximate.", "A shell's centre is the mean energy of the middle 80% of its filled states, over all its element's atoms, and its marks are the means around their 10% and 90% points. Its count includes its share of the bonds, so a formally empty shell has one too.", "Energies are from the valence-band top, and states are counted down to −17 eV. A shell may have gaps between its marks, so its centre is a mean and needn't be a level. Weight in a distant band can pull a mark far out, and the centre too.", "The shares of the highest filled and the lowest empty state are means over any states that are degenerate with them. Those within 0.3 eV can differ, since a flatter band nearby can outweigh that state.", "The rest of the states lies in shells that aren't named, such as most elements' outer s, or in no orbital, as between the atoms. Most metals' empty p shells aren't projected on, so their neighbours' counts and shares take in part of that weight.", "The empty d shells of Sr and Ca are projected on for the shares, and not for the counts.", "The d shells of Sr and Ca are wide enough to take in part of the neighbours' states, so their weight in the filled states can be too high.", "These states are calculated without spin–orbit coupling, which would split Bi 6p.", "The remaining notes are on the crystal's structure and ground state.", "Without spin–orbit coupling, the gap in r²SCAN+rVV10 of a compound of Pb, Bi or Po can be far wider than the real one, as it is in PbTe and Bi₂Te₃.", "With spin–orbit coupling a gap in r²SCAN+rVV10 is usually too narrow, so it needn't be nearer the real one than the gap without."], "values": {"filled_shells": {"Bi 6s": {"electrons_per_atom": 1.8, "centre_eV": -9.74, "lower_mark_eV": -9.9, "upper_mark_eV": -9.6}, "Bi 6p": {"electrons_per_atom": 5.0, "centre_eV": -1.15, "lower_mark_eV": -2.2, "upper_mark_eV": -0.5}}, "shares_within_0.3_eV_of_the_valence_band_top_percent": {"Bi 6p": 71, "Ca 3d": 22, "Sr 4d": 3, "Bi 6s": 1, "the rest": 3}, "shares_within_0.3_eV_of_the_conduction_band_bottom_percent": {"Ca 3d": 52, "Sr 4d": 32, "Bi 6p": 2, "Bi 6s": 1, "the rest": 14}, "shares_of_the_highest_filled_state_percent": {"Bi 6p": 73, "Ca 3d": 24, "Bi 6s": 2, "the rest": 1}, "shares_of_the_lowest_empty_state_percent": {"Sr 4d": 49, "Ca 3d": 38, "the rest": 12}}, "structure": {"cell": {"a": 5.196, "c": 8.036}, "sites": [["Sr", "1a", 0, 0, 0], ["Ca", "2d", "1/3", "2/3", 0.3542], ["Bi", "2d", "1/3", "2/3", 0.765]], "relaxed_in": "r²SCAN+rVV10", "starting_structure": "a calculated one from the Alexandria database"}, "ground_state": {"method": "r²SCAN+rVV10", "program": "our DFT code", "energy_above_hull_meV_per_atom": 0, "magnetic_order": "none"}, "run_times": {"this_property": ["Our DFT code, r²SCAN+rVV10 single point with density of states, 2 runs (5 atoms, 108 k-points, 1,183-point k-mesh for the density of states): 8 to 9 s each on 16 vCPUs (AMD EPYC).", "Of these, the runs added for the analysis of the shells (methods run: r²SCAN+rVV10) used 2.1 vCPU-minutes.", "Of these, the runs added for the analysis of the band edges (methods run: r²SCAN+rVV10) used 2.4 vCPU-minutes.", "A calculation may also rest on runs that weren't added for it."]}}